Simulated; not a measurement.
{"formula": "CaNi2O4", "space_group": "I4_1/amd", "property": "band gap", "method": {"name": "HSE06, without phonons or spin–orbit coupling", "program": "dft", "known_error": "In our tests on 44 magnetic insulators of 3d metals, HSE06 missed the measured gap, mostly an edge of absorption, by 0.7 eV on average, and was usually too wide."}, "notes": ["The least direct gap is taken within one spin.", "HSE06's band edges were sought on its k-mesh, at points where the ground state's bands lie at or near their edges, and where its own levels pointed to a narrower gap. So a place that symmetry doesn't fix is usually taken from those bands, and is only rough.", "HSE06 can hold up moments and open a false gap in a compound that is really a metal, as many with one d electron or a mixed valence are.", "Coordinates of k are in the reciprocal axes of the conventional cell.", "The remaining notes are on the crystal's structure and ground state.", "r²SCAN+U can choose the wrong magnetic order, or give one to a crystal that really has none."], "caution": "The crystal's structure or ground state is in some doubt; see the notes after the results.", "values": {"band_gap_eV": 1.99, "gap_type": "indirect", "valence_top_at": "Γ", "conduction_bottom_at": "zone-boundary point k = (0.5, 0.5, 0.5)", "least_direct_gap_eV": 2.41, "least_direct_gap_at": "near k = (0.5, 0.41, 0.46)", "sizes_of_the_largest_moments_within_atomic_spheres_μB": {"Ni": 0.92}}, "structure": {"origin_choice": 2, "cell": {"a": 5.696, "c": 9.745}, "sites": [["Ca", "4a", 0, 0.75, 0.125], ["Ni", "8d", 0, 0, 0.5], ["O", "16h", 0, 0.0328, 0.2747]], "relaxed_in": "r²SCAN+U (U = 2.4 eV on Ni)", "starting_structure": "a calculated one from the Materials Project"}, "ground_state": {"method": "r²SCAN+U", "program": "dft", "energy_above_hull_meV_per_atom": 99, "band_gap_eV": 0.48, "magnetic_order": "ferromagnetic"}, "notes_on_the_results": {"notes": ["Both edges belong to the majority spin.", "The remaining notes are on the crystal's structure and ground state.", "Another structure of this formula, one from the Materials Project in space group Pnma, lies 90 meV per atom below the crystal.", "The gap depends on the magnetic order: on the k-points of the final runs in r²SCAN+U, an order with opposed spins at +3.0 meV per Ni has a gap about 0.4 eV wider than the given order's."]}, "run_times": {"this_property": ["HSE06 single point with band energies (14 atoms, 75 k-points, bands at 4 k-points, spin-polarised): 54 s on 16 vCPUs (AMD EPYC)."]}}